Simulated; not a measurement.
{"formula": "HgGeS", "space_group": "P3m1", "property": "large polarons", "method": {"name": "r²SCAN+rVV10, by Fröhlich's model and Feynman's solution of it, from the band masses, the Born charges and the vibrations at Γ, with the response to a field in r²SCAN", "program": "dft", "known_error": "In our tests on six simple semiconductors and halides, the electrons' coupling lay within 20% of the value that follows from measurements in five (listed by Devreese, arXiv:cond-mat/0004497) and was half of it in CuCl (whose measured phonon we took from memory), and holes, edges of d or f bands and compounds of Pb, Bi or Po weren't tested."}, "notes": ["Spin–orbit coupling is left out. Where an edge is made of the levels of Hg, other than s levels, it can change that carrier's mass severalfold, and the other values change with the mass.", "Masses are in electron masses, at the polar phonons' energy from each band edge, and α is the Fröhlich coupling. The model leaves out short-range forces, which can trap a carrier whatever its α.", "Here k is in the reciprocal vectors of the cell that is given.", "The remaining notes are on the crystal's structure and ground state.", "Without spin–orbit coupling, a narrow gap in r²SCAN+rVV10 of a compound of Sb, Te, Hg or Tl can be too wide as well as too narrow."], "caution": "Some of these results are doubtful; see the notes after them.", "values": {"electron_frohlich_coupling": null, "electron_polaron_binding_meV": null, "electron_polaron_mass_m_e": null, "hole_frohlich_coupling": null, "hole_polaron_binding_meV": null, "hole_polaron_mass_m_e": null, "mean_longitudinal_polar_phonon_meV": null}, "structure": {"cell": {"a": 3.438, "c": 7.331}, "sites": [["Hg", "1a", 0, 0, 0], ["Ge", "1b", "1/3", "2/3", 0.3986], ["S", "1c", "2/3", "1/3", 0.5833]], "relaxed_in": "r²SCAN+rVV10", "starting_structure": "a calculated one from the Alexandria database"}, "ground_state": {"method": "r²SCAN+rVV10", "program": "dft", "energy_above_hull_meV_per_atom": 83, "magnetic_order": "none"}, "notes_on_the_results": {"notes": ["A polar vibration is so soft that the coupling depends on small errors in the forces. The lowest polar one lies at 22 cm⁻¹, and its kinetic energy is 46% Ge, 34% Hg and 19% S. Adding (2.5 meV)² to the square of each vibration's energy changes the coupling by more than our limit of 8%.", "ε∞ is 11.08 and ε₀ is 13.3, and 1/ε∞ − 1/ε₀, as a mean over directions, is 0.0144. The longitudinal polar modes that screen most lie at about 33 meV. Of all this, only ε∞ counts as a value.", "Electrons, at M: the conductivity mass is 0.19, and α uses ⟨√m⟩² = 0.25. Summed over the polar modes, α is 0.16, and with a mean phonon of 29 meV the length √(ħ/2mω) is 22.8 Å. The polaron is bound by 4.7 meV, and its mass is 0.19. With the band's anisotropy, the coupling is taken to add to the polaron's mass as α = 0.22 would in a round band. By direction and band, the masses run from about 0.079 to 0.69 or more, so one mass stands for them only roughly. None of these numbers for the electrons counts as a value, since they rest on that soft vibration.", "Holes, at a point near k = (0.05, 0.05, 0): the conductivity mass is 0.41, and α uses ⟨√m⟩² = 0.92. Summed over the polar modes, α is 0.34, and with a mean phonon of 29 meV the length √(ħ/2mω) is 11.9 Å. The polaron is bound by 9.9 meV, and its mass is 0.46. With the band's anisotropy, the coupling is taken to add to the polaron's mass as α = 0.63 would in a round band. By direction and band, the masses run from about 0.13 to 7.9 or more, so one mass stands for them only roughly. Another valley at L, 0.15 eV further from the gap, is left out. None of these numbers for the holes counts as a value, since they rest on that soft vibration.", "With so narrow a calculated gap, ε∞ and a light band's mass can be far off, and the polarons' values with them."]}, "run_times": {"this_property": ["r²SCAN+rVV10 finite-difference Γ-point phonons with their ground state (3 atoms, 243 k-points): 31 s on 4 vCPUs (AMD EPYC).", "r²SCAN DFPT permittivity and Born charges with their ground state (3 atoms, 243 k-points, 1,944-point k-mesh for the density and further k-points of its own for the field's response): 84 s on 4 vCPUs (AMD EPYC).", "r²SCAN+rVV10 single point with band energies, 6 runs (3 atoms, 405 k-points): from 6 s (bands at 1 k-point) to 8 s (bands at 197 k-points) on 4 vCPUs (AMD EPYC), summing to 42 s.", "Together these used 10 vCPU-minutes."]}}